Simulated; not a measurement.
{"formula": "RaBeH4", "space_group": "Ama2", "property": "spin–orbit splittings at the band edges", "method": {"name": "r²SCAN with spin–orbit coupling", "program": "dft", "known_error": "In our tests on 11 semiconductors with no atom heavier than tellurium, r²SCAN's split-off energies were typically 5% under the measured ones (in Carrier and Wei, arXiv:cond-mat/0403409), while its gaps are usually too narrow, and its spin splittings have had only one test against measurement (Sakano et al., arXiv:1205.3005)."}, "notes": ["The bands, and so the gap, were made self-consistent with spin–orbit coupling, with no atom moved.", "Coordinates of k are in the reciprocal axes of the conventional cell.", "The remaining notes are on the crystal's structure and ground state.", "Nearly all the compounds of Ra from which the hull is built are copies of like elements' compounds, so a missing competing phase is likelier than usual.", "The gap in r²SCAN is typically 20 to 30% too narrow, by our tests."], "values": {"r²SCAN_gap_without_the_coupling_eV": 4.09, "r²SCAN_gap_with_the_coupling_eV": 4.06, "valence_top_at": "near k = (0.01, 1, 0.27)", "conduction_bottom_at": "zone-boundary point k = (0, 0.5, 0.5)", "valence_spin_splitting_meV": 1, "conduction_spin_splitting_meV": 0, "conduction_spin_splitting_coefficient_α_eV_Å": "under 0.05"}, "structure": {"cell": {"a": 8.824, "b": 8.693, "c": 4.543}, "sites": [["Ra", "4a", 0, 0, 0], ["Be", "4b", 0.25, 0.1391, 0.4625], ["H", "4b", 0.25, 0.1463, 0.1502], ["H", "4b", 0.25, 0.478, 1.0464], ["H", "8c", 0.1081, 0.2029, 0.5608]], "relaxed_in": "r²SCAN", "starting_structure": "a guess, made by putting other elements into another crystal's structure, with its cell estimated from like compounds, by learned potentials and a fit to DFT's volumes"}, "ground_state": {"method": "r²SCAN", "program": "dft", "energy_above_hull_meV_per_atom": 0, "magnetic_order": "none"}, "notes_on_the_results": {"notes": ["Without the coupling, neither edge is a threefold level that lies clear of the other bands, so no split-off energy is given.", "Spins at the valence edge: the band's two branches lie 1.4 meV apart. The edge is a valley away from the k-points at which time reversal makes them meet, so it has no linear coefficient. Of such points the band comes nearest to the edge at the zone-boundary point k = (0, 0.5, 0.5), 72 meV lower, near which its branches part by 2αk, with α of 0.10 eV Å along [1 0 0], 0.06 roughly along [0 3 −2], and next to nothing at right angles to both.", "Spins at the conduction edge: the band's two branches lie within 1 meV of each other. Near the zone-boundary point k = (0, 0.5, 0.5) they have no splitting that is linear in k, or one with a coefficient under 0.05 eV Å. The fit gives about 0.036, which is too small to be resolved here."]}, "run_times": {"this_property": ["r²SCAN+SOC single point with band energies (12 atoms, 48 k-points, with a search for the band edges over many further k-points): 77 s on 16 vCPUs (Intel Xeon)."]}}